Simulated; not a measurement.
{"formula": "BaHfSi3O9", "space_group": "P-6c2", "property": "point defect", "of": {"defect": "Hf on Si's site"}, "method": {"name": "HSE06 supercell at one k-point, with the atoms held where r²SCAN left them after a search in PBEsol, and corrected for its size", "program": "VASP 6.6.1, with our DFT code for the band gap and the permittivities, and pydefect 0.10.1 for the correction", "known_error": "This sort of defect wasn't checked systematically, but donors' levels deeper than 0.1 eV were 0.3 eV from measured ones on average, and anion vacancies' 0.5 eV; it binds localised holes less deeply than our study in r²SCAN, by up to 2 eV in the widest gaps."}, "notes": ["Charges from +2 to −2 were calculated, in a supercell of 84 atoms whose images lie 10.0 Å apart. There, at one mean-value k-point, away from Γ, VASP relaxed 19 defect structures with PBEsol, and then, with r²SCAN, the best at each charge that the defect held. A relaxation stops, often at its first step in the second functional, once it is predicted to gain under 4 meV more in the first or 8 meV in the second, and that gain is counted. One that runs out of steps may have up to 50 meV left. The size correction (after Kumagai and Oba) uses a static permittivity of 8.5 to 8.9 by axis.", "An electron that might trap itself beside it wasn't sought.", "The remaining notes are on the crystal's structure and ground state.", "The gap in r²SCAN is typically 20 to 30% too narrow, by our tests."], "caution": "Some of these results are doubtful; see the notes after them.", "values": {"stable_charges": null, "transition_levels": null}, "structure": {"cell": {"a": 6.772, "c": 10.021}, "sites": [["Ba", "2a", 0, 0, 0], ["Hf", "2c", "1/3", "2/3", 0], ["Si", "6k", 0.4443, 0.0529, 0.25], ["O", "6k", 0.4202, 0.2827, 0.25], ["O", "12l", 0.0869, 0.4081, 0.1165]], "relaxed_in": "r²SCAN", "starting_structure": "a calculated one from the Materials Project"}, "ground_state": {"method": "r²SCAN", "program": "our DFT code", "energy_above_hull_meV_per_atom": 0, "magnetic_order": "none"}, "notes_on_the_results": {"notes": ["VASP then ran HSE06 on four of the defect's structures and on the perfect cell, with the atoms held. Those are the states that were stable in r²SCAN or might become so, with any other spin that lay lowest in PBEsol but that neither of the two could hold, and the hybrid hasn't tested any other charge. The valence-band top is the perfect cell's highest level, moved by r²SCAN's step from its k-point to the true top, and the gap of 6.5 eV is HSE06's by our DFT code. These values leave out spin–orbit coupling, which hardly changes the ground state's gap.", "Its levels in HSE06 aren't settled, since the study in r²SCAN, with self-interaction taken out, traps a hole on it, and the hybrid binds it less than that study does, and by under 0.6 eV if at all, on a structure from that study.", "Counting from the valence-band top, the study from r²SCAN's energies, in the same gap, has (+1/0) at 0.95 eV; (0/−2) at 5.92 eV. That study's energy at a charge of +1 isn't plain r²SCAN's, whose self-interaction tends to spread a carrier. The trapped hole's energy is taken from its orbital, as calculated in the same structure without that carrier.", "These further numbers aren't settled. By HSE06's own states, at +1, 0, −1 and −2, (+1/0) lies 0.12 eV above the valence-band top, and (0/−2) lies 0.48 eV below the conduction-band bottom."]}, "run_times": {"this_property": ["Our DFT code, r²SCAN single point (28 atoms, 48 k-points): 12 s on 4 vCPUs (AMD EPYC 9R45).", "Our DFT code, HSE06 single point with band energies (28 atoms, 18 k-points, bands at 1 k-point): 69 s on 16 vCPUs (AMD EPYC).", "Our DFT code, r²SCAN single point with band energies (28 atoms, 75 k-points, bands at 4 k-points): 25 s on 4 vCPUs (AMD EPYC).", "Our DFT code, r²SCAN DFPT Γ-point phonons, permittivity and Born charges with their ground state (28 atoms, 48 k-points, further k-points of its own for the field's response): 93 s on 16 vCPUs (AMD EPYC).", "pydefect, finite-size charge corrections, 33 runs: 2 to 7 s each on 4 vCPUs, summing to 95 s.", "Its runs, timed or not, include those on the perfect crystal, and the semilocal search for the defect's structures."]}}